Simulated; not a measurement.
{"material": "amorphous Ga₀.₈Hf₀.₂O₁.₆ on Ge", "family": "amorphous insulators on silicon, germanium and other cubic channels", "design": {"channel": "Ge", "host": "Ga", "guest": "Hf", "share": 0.2, "nitrogen": 0}, "what": "band alignment of amorphous Ga₀.₈Hf₀.₂O₁.₆ and Ge(001), as the mean of 10 stacks", "method": "A stack is periodic, with two abrupt interfaces on Ge(001), and has no native oxide, interlayer, hydrogen or fixed charge. The insulator has just enough extra anions to take the electrons of the faces' cut bonds. The insulator was melted and quenched between the faces by the learned potential PET-MAD, with every mass set to 25 u, under restraints that keep the channel whole, its back bonds free of anions, the anions apart and the film unpolarised. Then r²SCAN relaxed it for up to about eight steps at one k-point, with the channel's inner planes held, and lined up the two sides by the potentials at their atoms. The insulator's edges are medians over 6 cells of the glass alone, which PET-MAD quenched and r²SCAN relaxed. They are from PBE0 with 1/ε∞ of exact exchange, in one snapshot of PET-MAD's zero-point and 300 K vibrations. The channel's edges are HSE06's at r²SCAN's lattice, with the valence edge raised as spin–orbit coupling raises r²SCAN's. The code is our DFT code, but for the channel's lattice and spin–orbit shift and the glass's ε∞, which are VASP's. The optical permittivity is from r²SCAN in VASP.", "check_against_measurements": {"summary": "This method failed its check, against internal photoemission from one group on 12 channels and photoemission from seven groups on silicon. Between channels, a change in the insulator's conduction edge over the channel's valence edge was 0.68 eV off (root mean square), where 0.5 was allowed and predicting no change gives 0.70. A change of insulator was 0.69 eV off for electrons, against 0.64, and 0.87 for holes, against 0.92. Without silica, both were about twice as far off as predicting no change. Against internal photoemission, the conduction edges of insulators other than silica lay 0.5 eV too low on silicon, on average, and 0.5 eV too high on germanium. Barriers for holes were 0.7 eV too high on average, and Al₂O₃'s and HfO₂'s on silicon 0.9 to 2.3 eV too high. Nine of the alloy channels weren't compared, SiGe among them. The channel's gap, which the barrier for electrons subtracts, is unchecked, as are the density, the permittivity and the bonds.", "properties": {}}, "caveats": ["The potential feels no long-range field, and it sets where the ions near the interface end up, and so the interface's dipole. Melting eight pairs again in r²SCAN moved their mean barriers by up to 0.7 eV, and the standard errors leave that out.", "A stack has a gap if r²SCAN gives it over 0.3 eV at its one k-point. The others are averaged in, and the mean is unsound if they are the majority.", "By our own rule, a cell is partly crystallised if its cations' strongest Bragg peak is over half a perfect crystal's. Glassy ones have 0.15 to 0.4 of it, and some lie between.", "The hybrid's gaps of these glasses can miss those of real films by about 2 eV either way. Silica's is 9.9 eV against a measured 8.9 (Afanas'ev and Stesmans, 2000)."], "percent_of_stacks_with_a_gap": 90.0, "channel_gap_ev": 0.618, "values": {"electron_barrier_ev": 0.815, "hole_barrier_ev": 3.643, "insulator_gap_ev": 5.076, "density_g_cm3": 5.862, "optical_permittivity": 3.481}, "standard_errors_of_sampling": {"electron_barrier_ev": 0.147, "hole_barrier_ev": 0.141, "insulator_gap_ev": 0.097, "density_g_cm3": 0.096, "optical_permittivity": 0.054}, "standard_deviation_between_stacks_ev": 0.424, "with_the_glass_edges_from": {"r2scan": {"electron_barrier_ev": 0.146, "hole_barrier_ev": 2.367}, "hse06": {"electron_barrier_ev": 0.501, "hole_barrier_ev": 3.145}, "dielectric_dependent_pbe0_at_rest": {"electron_barrier_ev": 0.951, "hole_barrier_ev": 3.81}}, "partly_crystallised_but_counted_with_the_rest": {"stacks": "0 of 10", "cells_of_the_glass": "0 of 6"}, "definitions": "The barrier for holes is the channel's valence edge less the insulator's, and that for electrons is the insulator's conduction edge less the channel's. By our own rule, the glass's valence edge passes over one filled level for every 20 anions, which in oxides usually puts it 0.2 to 0.7 eV under the highest, and with nitrogen can put it further. Its conduction edge passes over up to as many empty levels that are spread over fewer than ten atoms.", "run_times": ["r²SCAN and HSE06 on the channel's crystal in our DFT code (8 atoms): 44 s on 16 vCPUs (Intel Xeon).", "melt, quench and vibrations of the glass with PET-MAD, 6 runs (117 atoms): 2,492 to 3,789 s each on 4 vCPUs (AMD EPYC).", "r²SCAN relaxation of the glass in our DFT code, 6 runs (117 atoms): 137 to 521 s each on 16 vCPUs (AMD EPYC, Intel Xeon).", "levels of the glass in our DFT code, once with HSE06 and twice with dielectric-dependent PBE0, 6 runs (117 atoms): 489 to 868 s each on 16 vCPUs (AMD EPYC).", "melt and quench of the insulator on the channel with PET-MAD, 10 runs (247 atoms): 598 to 1,613 s each on 16 vCPUs (AMD EPYC, Intel Xeon).", "r²SCAN relaxation of the stack in our DFT code, 10 runs (247 atoms): 286 to 769 s each on 16 vCPUs (Intel Xeon)."]}